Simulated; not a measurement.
{"formula": "Ba2MgBi2", "space_group": "Cmc2_1", "property": "band gap under pressure", "method": {"name": "r²SCAN+rVV10, from cells of slightly less and more volume with the shape and atoms relaxed, at 0 K", "program": "dft", "known_error": "In our tests of r²SCAN on nine mostly stiff crystals without moments, the gap's dE/d ln V was on average 1.0 eV from the measured one and its dE/dP 7 meV per GPa, though a soft crystal's error per GPa can be many times that."}, "notes": ["The remaining notes are on the crystal's structure and ground state.", "The ground state's two gaps alone don't show whether spin–orbit coupling has inverted the bands.", "Without spin–orbit coupling, the gap in r²SCAN+rVV10 of a compound of Pb, Bi or Po can be far wider than the real one, as it is in PbTe and Bi₂Te₃.", "With spin–orbit coupling a gap in r²SCAN+rVV10 is usually too narrow, unless the bands are inverted, so it needn't be nearer the real one than the gap without."], "caution": "Some of these results are doubtful; see the notes after them.", "values": {"gap_slope_with_pressure_meV_per_GPa": null, "gap_slope_with_log_volume_eV": null, "least_direct_gap_slope_with_log_volume_eV": -2.38, "hydrostatic_bulk_modulus_GPa": 28.7}, "structure": {"cell": {"a": 4.996, "b": 18.659, "c": 8.538}, "sites": [["Ba", "4a", 0, 0.0325, 0], ["Ba", "4a", 0, 0.205, 0.3254], ["Mg", "4a", 0, 0.4076, 0.148], ["Bi", "4a", 0, 0.1686, 0.7278], ["Bi", "4a", 0, 0.4372, 0.7929]], "relaxed_in": "r²SCAN+rVV10", "starting_structure": "a calculated one from the Open Quantum Materials Database"}, "ground_state": {"method": "r²SCAN+rVV10", "program": "dft", "energy_above_hull_meV_per_atom": 0, "band_gap_eV": 0.85, "band_gap_with_spin_orbit_eV": 0.43, "magnetic_order": "none"}, "notes_on_the_results": {"notes": ["With 2% less and more volume (steps of 0.02 in ln V), and the shape and atoms relaxed, the pressure changes by +0.59 and −0.55 GPa, which is a bulk modulus of 28.7 GPa. Each 1% of volume changes a by 0.18%, b by 0.29% and c by 0.53%.", "The r²SCAN+rVV10 gap changes by +30 meV when squeezed and by −49 meV when stretched. Those make no single slope, as the bottom of the conduction bands moves to another k-point when squeezed. The squeezed side alone gives a dE/d ln V of −1.48 eV and the stretched side −2.45, and neither counts as a result.", "The least direct gap changes by +46 meV when squeezed and by −49 meV when stretched, so its dE/d ln V is −2.38 eV and its dE/dP is 82.8 meV per GPa.", "Spin–orbit coupling may invert the bands, and these values, which leave it out, could then be far off."]}, "run_times": {"this_property": ["r²SCAN+rVV10 relaxation in a fixed cell, 8 runs (10 atoms, 144 k-points): from 13 s (1 step) to 32 s (4 steps) on 16 vCPUs (AMD EPYC), summing to 3.2 min.", "r²SCAN+rVV10 single point with band energies, 3 runs (10 atoms, 60 k-points, bands at 17 k-points): 30 to 35 s each on 4 vCPUs (AMD EPYC), summing to 98 s.", "Together these used 57 vCPU-minutes."]}}